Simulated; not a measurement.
{"formula": "Fr2WI6", "space_group": "Fm-3m", "property": "electric field gradients and quadrupole couplings", "method": {"name": "r²SCAN+U+rVV10 (U = 3 eV on W)", "program": "dft", "known_error": "In our tests on 74 crystals, none a known magnet or with a U, 83 quadrupole couplings lay typically 10% from the measured ones, but small ones can be far off, and in four salts with nearly degenerate d orbitals Fe's Mössbauer splittings were mostly 1.6 to 3 times too large."}, "notes": ["The gradients are for atoms at rest. Vzz is the tensor's principal value of largest size. A coupling is the size of eQVzz/h, for the isotope's tabulated quadrupole moment Q (Stone, IAEA, INDC(NDS)-0833, 2021).", "Spin–orbit coupling is left out, which can move the gradients at and beside W and I. In our tests it moved some heavy elements' by next to nothing, and Bi's in Bi₂Se₃ by over half.", "We haven't compared a gradient at Fr and W with measurement, so the known error doesn't cover it.", "The gradients are those of the magnetic state, whose order, uneven filling of the orbitals or slight distortion can give a site a gradient or an asymmetry that the structure's symmetry forbids. Where it makes a site's atoms differ, the largest is given. An NQR line leaves out the hyperfine field of that order, which would split it.", "The remaining notes are on the crystal's structure and ground state.", "Nearly all the compounds of Fr from which the hull is built are copies of like elements' compounds, so a missing competing phase is likelier than usual.", "The magnetic orders were compared without spin–orbit coupling, which is strong on W, and can change which is lowest.", "r²SCAN+U+rVV10 can choose the wrong magnetic order, or give one to a crystal that really has none."], "caution": "The crystal's structure or ground state is in some doubt; see the notes after the results.", "structure": {"cell": {"a": 11.55}, "sites": [["Fr", "8c", 0.25, 0.25, 0.25], ["W", "4a", 0, 0, 0], ["I", "24e", 0.241, 0, 0]], "relaxed_in": "r²SCAN+U+rVV10 (U = 3 eV on W)", "starting_structure": "a guess, made by putting other elements into another crystal's structure, with its cell estimated from like compounds, by learned potentials and a fit to DFT's volumes"}, "values": {"sites": {"Fr": {"Vzz_1e21_V_per_m2": 2.26, "asymmetry": 0.0}, "W": {"Vzz_1e21_V_per_m2": 27.9, "asymmetry": 0.01}, "I": {"Vzz_1e21_V_per_m2": 43.0, "asymmetry": 0.22, "Vzz_axis": "along ⟨100⟩ (towards a neighbouring W)", "isotope": "127I", "quadrupole_coupling_size_MHz": 715, "highest_NQR_line_MHz": 213}}}, "ground_state": {"method": "r²SCAN+U+rVV10", "program": "dft", "energy_above_hull_meV_per_atom": 5, "magnetic_order": "antiferromagnetic"}, "notes_on_the_results": {"notes": ["By Löwdin's projections, I's p orbital along the axis of Vzz holds 1.60 electrons, and the two across it 1.90 each on average. These counts move charge from anions to cations, so they compare only between sites with like neighbours, and to about 0.03 electron. In our tests such counts followed large changes of a gradient, but not always those of about 10%.", "The remaining notes are on the crystal's structure and ground state.", "The spins lie 8.2 Å or more apart and hardly couple, so they would be paramagnetic at all but the lowest temperatures.", "The electrons with a U may settle in several states, and this is the lowest that a search found in this cell.", "The ground state's band edges weren't searched for again with spin–orbit coupling, so its gap with that may be too wide.", "The gap in r²SCAN+U+rVV10 may be too narrow, but a U on Mo or W can also open a gap in a crystal that is really a metal."]}, "run_times": {"this_property": ["r²SCAN+U+rVV10 single point with electric field gradients (18 atoms, 64 k-points, spin-polarised): 95 s on 16 vCPUs (Intel Xeon).", "r²SCAN+U+rVV10 single point (18 atoms, 64 k-points, spin-polarised): 2.4 min on 16 vCPUs (Intel Xeon).", "Together these used 63 vCPU-minutes."]}}